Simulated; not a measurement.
{"formula": "YbMn4Cm3O12", "space_group": "Pm", "property": "orbital make-up of the electronic states", "method": {"name": "r²SCAN+U (U = 1.7 eV on Mn), with Löwdin's projections of the states", "program": "our DFT code", "known_error": "In our tests on eleven compounds of Cr to Ni, VASP's U, which acts on other orbitals than our DFT code's, gave the d states 1 to 9 points more of the valence edge, in one made the lowest empty state another band's, and moved the d states' centre up by up to 0.4 eV and the anion's p down by up to 0.6 in the five where those were compared, while another choice of orbitals often changes a share by 10 to 60% of itself."}, "notes": ["Our DFT code projects the states on free atoms' orbitals, made orthogonal by Löwdin's method, and our own script averages over energy, so counts and shares are approximate.", "A shell's centre is the mean energy of the middle 80% of its filled states, over all its element's atoms, and its marks are the means around their 10% and 90% points. Its count includes its share of the bonds, so a formally empty shell has one too.", "What a shell has below the lowest energy that is counted, as in the 2s bands of N, O and F, is left out, so its count can be short.", "Energies are from the Fermi level, and states are counted down to −12 eV. A shell may have gaps between its marks, so its centre is a mean and needn't be a level. Weight in a distant band can pull a mark far out, and the centre too.", "The U lowers the filled states of the shell that it acts on and raises the empty ones, so these figures depend on its size.", "In reality the 5f states of Cm are much changed by spin–orbit coupling and by correlation, which are left out, so their figures are only a rough guide.", "Densities of states are of both spins, and are converged to about 5%, except beside narrow peaks and in dips. Those at the Fermi level are averaged over about 0.1 eV, so beside a steep edge they take in its tail.", "The rest of the states lies in shells that aren't named, such as most elements' outer s, or in no orbital, as between the atoms. Most metals' empty p shells aren't projected on, so their neighbours' counts and shares take in part of that weight.", "The d shells of Yb and Cm are wide enough to take in part of the neighbours' states, so their weight in the filled states and at the Fermi level can be too high.", "These states are calculated without spin–orbit coupling, which would split Yb 4f.", "The remaining notes are on the crystal's structure and ground state.", "Nearly all the compounds of Cm from which the hull is built are copies of like elements' compounds, so a missing competing phase is likelier than usual.", "r²SCAN binds trivalent Yb too weakly, by about 0.6 eV for each Yb atom beyond its usual error, and divalent YbCl₂ by 0.4, in our tests against measurement. It also puts Yb's filled 4f levels too high, which narrows the gap of a compound of divalent Yb or closes it.", "r²SCAN+U can choose the wrong magnetic order, or give one to a crystal that really has none."], "caution": "The crystal's structure or ground state is in some doubt; see the notes after the results.", "values": {"filled_shells": {"Yb 5d": {"electrons_per_atom": 1.1, "centre_eV": -4.35, "lower_mark_eV": -6.2, "upper_mark_eV": -2.2}, "Yb 4f": {"electrons_per_atom": 13.1, "centre_eV": -1.74, "lower_mark_eV": -2.7, "upper_mark_eV": -0.9}, "Mn 3d": {"electrons_per_atom": 4.9, "centre_eV": -4.22, "lower_mark_eV": -6.2, "upper_mark_eV": -1.5}, "Cm 6d": {"electrons_per_atom": 1.2, "centre_eV": -4.33, "lower_mark_eV": -6.1, "upper_mark_eV": -2.0}, "Cm 5f": {"electrons_per_atom": 7.1, "centre_eV": -1.7, "lower_mark_eV": -3.2, "upper_mark_eV": -1.1}, "O 2p": {"electrons_per_atom": 5.0, "centre_eV": -3.81, "lower_mark_eV": -5.9, "upper_mark_eV": -1.7}}, "states_at_the_fermi_level_per_eV_per_atom": 0.22, "mean_states_per_eV_per_atom_in_ranges_from_the_fermi_level": {"−1.5 to 0 eV": 0.59, "−0.3 to 0 eV": 0.1, "0 to 0.3 eV": 0.17, "0 to 1.5 eV": 0.094}, "shares_at_the_fermi_level_percent": {"Yb 4f": 73, "O 2p": 14, "Mn 3d": 10, "the rest": 2}, "states_at_the_fermi_level_per_eV_per_atom_of_its_element": {"Yb 5d": 0.016, "Yb 4f": 3.19, "Mn 3d": 0.11, "Cm 6d": 0.004, "Cm 5f": 0.006, "O 2p": 0.052}}, "structure": {"cell": {"a": 5.353, "b": 7.516, "c": 5.816, "beta": 89.93}, "sites": [["Yb", "1a", -0.0082, 0, -0.0253], ["Mn", "2c", 0.0121, 0.2483, 0.5552], ["Mn", "2c", 0.5104, 0.2465, 0.0524], ["Cm", "1a", 0.5275, 0, 0.4782], ["Cm", "1b", 0.0274, 0.5, 0.1268], ["Cm", "1b", 0.494, 0.5, 0.6301], ["O", "1a", 0.1088, 0, 0.5911], ["O", "1a", 0.3968, 0, 0.0814], ["O", "1b", 0.6055, 0.5, 0.0319], ["O", "1b", 0.9144, 0.5, 0.527], ["O", "2c", 0.2203, 0.2972, 0.8701], ["O", "2c", 0.304, 0.297, 0.3728], ["O", "2c", 0.723, 0.1999, 0.7403], ["O", "2c", 0.8062, 0.194, 0.2284]], "relaxed_in": "r²SCAN+U (U = 1.7 eV on Mn)", "starting_structure": "a guess, made by putting other elements into another crystal's structure, with its cell estimated from like compounds, by learned potentials and a fit to DFT's volumes"}, "ground_state": {"method": "r²SCAN+U", "program": "our DFT code", "energy_above_hull_meV_per_atom": 11, "magnetic_order": "ferrimagnetic", "kind_of_order_is_decided_in_this_method": false}, "notes_on_the_results": {"notes": ["Within 1.5 eV of the Fermi level the density of states, per eV and atom and averaged over about 0.1 eV, is highest (1.34) at −0.95 eV. Within 1.5 eV of the Fermi level it is lowest (0.011) at +0.30 eV.", "The remaining notes are on the crystal's structure and ground state.", "The electrons with a U may settle in several states, and this is the lowest that a search found in this cell.", "The crystal comes out as a metal with its U, which suits insulators: a U favours moments, and an order of charges or orbitals that would open a gap can be missed.", "A further run with spin–orbit coupling ended with markedly other moments than the ground state's, which may or may not be the coupling's doing."]}, "run_times": {"this_property": ["Our DFT code, r²SCAN+U single point with density of states (20 atoms, 210 k-points, 1,296-point k-mesh for the density of states, spin-polarised): 14 min on 16 vCPUs (Intel Xeon)."]}}